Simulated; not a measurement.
{"subject": "A step of wet etching: the Si–O bond of SiF₃–OSi(OH)₃, attacked in water by HF₂⁻, with 1 further water molecule", "context": "The cluster is a free molecule that stands for one site of SiO₂, with no lattice to hold it. The etchant is met in buffered and dilute HF. Clusters and etchants are crossed systematically, so this needn't be a workable etch, and one step's rate isn't a film's etch rate.", "cluster_smiles": "O[Si](O)(O)[O:2][Si:1](F)(F)F", "etchant_smiles": "[F-:3].F", "numbered_atoms": "1 is the centre, 2 leaves it, and 3 or an atom like it attacks. Protons on N, O, S and halogens are free to move, so the names are of the starting forms.", "total_charge": -1, "method": {"search": "A learned potential (OrbMol-v2), with a correction for the solvent that we fitted to DFT, searched at random for the complexes, intermediates and saddles, with protons passing directly or by way of the other molecules. It kept only paths on which the named etchant breaks the named bond, though a water may bind the centre too, and which leave the cluster's other bonds whole. So an attack by another of the molecules, on another bond or on a capping group may be faster. Most of that search ran on a quicker network that we taught to copy the potential, which then refined the lowest. All structures are closed shells, so no path by way of radicals, or of the solid's own electrons and holes, was searched.", "structures_and_vibrations": "B3LYP-D4 in PySCF, in a C-PCM continuum of water with SMD's radii (but at least 2 Å for metals), then converged the lowest candidates, followed each saddle downhill to both its ends by relaxations in short steps, and gave the vibrations, by differences of its forces. Its basis is def2-SVP on H to F, and def2-TZVP on heavier atoms without the main groups' f functions, with diffuse functions on N, chalcogens and halogens. Every structure, vibration and energy here is from DFT or beyond. ", "energies": "Final energies are single points by PySCF, in the def2-TZVPD basis with density fitting, in SMD's continuum of water at 25 °C, with SMD18's radii for Br and I and at least 2 Å for each metal. Elements past Kr have def2's scalar-relativistic core potentials, and there is no other relativity, no spin–orbit coupling and no counterpoise correction. The second continuum is C-PCM, with 1.2 times the van der Waals radii (1.32 Å for H, and at least 2.4 Å for metals) and no surface tensions. The values in a vacuum are on the same structures. There most ions with two or more negative charges don't bind their last electrons, which only the basis holds in. CCSD(T) is a composite estimate of its basis limit in a vacuum, with ωB97M-V's solvation energy added: Hartree–Fock in quadruple zeta, MP2's correlation extrapolated from triple and quadruple zeta (both by PySCF), and Psi4's DLPNO-CCSD(T) less its local MP2 in triple zeta, with its normal cut-offs, but for a tight one on pairs and looser ones on triples. The bases are jun-cc-pV(n+d)Z for H, B to F and Al to Cl, cc-pwCVnZ for the d block, and aug-cc-pwCVnZ less its highest diffuse shell for the heavier p block, with core potentials from Cu on. The d block's outer cores and the heavier p block's d shells are correlated, and other cores are frozen. On 14 small reactions of ours, the local approximation was 0.014 eV (0.6% of their mean size) from canonical CCSD(T) on average, and at most 0.04 eV (3%), and bound every complex a little too weakly.", "charges_and_bond_orders": "Charges, Wiberg's bond orders (both in intrinsic atomic orbitals) and frontier levels are ωB97M-V's in SMD. Atoms are numbered by their lines in that point's own structure, and angles are in degrees.", "free_energies": "A free energy adds to each method's energy the zero-point and thermal terms of a rigid rotor and harmonic oscillator, with Grimme's free-rotor entropy for soft modes, at 1 mol/L. Each state is the lowest arrangement that was found for it, with no symmetry number or entropy of conformers, so values are for one bond. Changes of conformer and of hydrogen bonds, the moves of protons away from an intermediate's centre or within the reactants' and products' complexes, and a metal's uptake of water are all taken to be fast.", "barriers_and_rates": "The barrier is the largest rise in free energy along the path, from the separate reactants, their complex, or any intermediate that is reached before that rise's top. B3LYP-D4, with estimated thermal terms, judges which minima off the path are so reached. But where such a minimum seemed deep enough to raise the barrier, and its way in lay within about 30 kJ/mol of that top, ωB97M-V at 25 °C settles it for all methods. Every method's barrier is along the path that is lowest by ωB97M-V, which needn't be its own lowest. Rates are Eyring's, with no tunnelling or recrossing. The continuum is that of pure water at 25 °C at every temperature, which is a rough stand-in for a hot or concentrated bath, and its own entropy is counted in the energy. Bringing molecules together costs a gas's entropy here, so a barrier from the separate reactants probably grows too fast with temperature, by roughly 15 kJ/mol in 100 K, and these rates give no reliable activation energy."}, "known_errors": "These calculations missed their check against measurements, in every method. On 31 measured rates of molecules in water, ωB97M-V's barriers are 13 kJ/mol (17%) off on average, which is over a hundredfold in rate. It orders 49 of 53 clearly different pairs of molecules' rates rightly, but its differences are about as far off as the measured ones are large. Against 19 etch rates of Si, Ge and their compounds, each taken as one site's barrier, it's 27 kJ/mol (30%) off, and orders only 16 of 21 clear pairs rightly, so it doesn't predict selectivities. Its 22 activation energies are 30 kJ/mol (51%) too low on average. No molecule tested an oxidation, fluoride's attack on Si, or any bond of Si or Ge but Si–O, and nothing tested HfO₂, ZrO₂, a low-k film or any III–V compound but AlN. For Si–O bonds, ωB97M-V's barriers are 13 kJ/mol (19%) too high on average for four methylsiloxanes with H₃O⁺ and OH⁻, but 30 (30%) too low against six etch rates of silica. The continuum alone hydrates a small ion too weakly, so with few waters the separate reactants lie too high, by tens of kJ/mol where there are none, and the levels above them are too low. The barrier can still be much higher, with so little water to carry a proton or hydrate the group that leaves. In our own tests, three new searches in place of the one, with an earlier and less thorough way of following them up, moved 102 barriers by 4 kJ/mol (6%) on average, 13 of them by over 10, and by at most 26. Converging and vibrating the structures again in a triple-zeta basis on every atom moved 21 smaller cases' barriers by 1.2 kJ/mol (1.4%) on average, and by at most 4. The forces leave out the grid's response. Adding it, on a finer grid, moved 34 structures' free energies by 0.3 kJ/mol on average (0.4% of a typical barrier), and by at most 3.", "separate_reactants": {"about": "The zero of every level is the cluster alone at 1 mol/L, and the etchant together with its waters at 1 mol/L, each in the continuum.", "cluster": {"centre": "Si6", "centre's_charge": 2.16, "centre's_neighbours": [{"atoms": "Si6–O5", "group": "O(Si), which leaves", "length_ang": 1.58, "bond_order": 0.79, "charge": -1.03, "hydrogen_bonds_accepted": 0}, {"atoms": "Si6–F7", "group": "F", "length_ang": 1.584, "bond_order": 0.66, "charge": -0.57, "hydrogen_bonds_accepted": 0, "angle_from_the_leaving_atom": 112}, {"atoms": "Si6–F8", "group": "F", "length_ang": 1.582, "bond_order": 0.67, "charge": -0.57, "hydrogen_bonds_accepted": 0, "angle_from_the_leaving_atom": 111}, {"atoms": "Si6–F9", "group": "F", "length_ang": 1.584, "bond_order": 0.66, "charge": -0.57, "hydrogen_bonds_accepted": 0, "angle_from_the_leaving_atom": 112}], "highest_filled_eV": -11.769, "lowest_empty_eV": 0.443, "imaginary_modes_counted_as_real_per_cm": ["36i"]}, "etchant_with_its_waters": {"molecules": "HF₂⁻ + H₂O", "highest_filled_eV": -11.22, "imaginary_modes_counted_as_real_per_cm": ["16i"]}}, "mechanism": "associative: the centre takes a new group, and the bond breaks afterwards", "lowest_path_found": [{"point": "the reactants' complex", "molecules": "Si₂H₃O₄F₃ + HF₂⁻ + H₂O", "free_energy_at_25_C_kJ_per_mol": {"ωB97M-V": 2.6, "PBE0-D3(BJ)": 1.3, "r²SCAN-D4": -6.6, "LC-ωPBE-D3(BJ)": 7.8, "CCSD(T)": 6.6, "ωB97M-V in C-PCM": 3.0}, "energy_without_thermal_terms_by_ωB97M-V_kJ_per_mol": -58.6, "centre": "Si6", "centre's_charge": 2.14, "centre's_neighbours": [{"atoms": "Si6–O5", "group": "O(Si), which leaves", "length_ang": 1.57, "bond_order": 0.8, "charge": -1.02, "hydrogen_bonds_accepted": 0}, {"atoms": "Si6–F7", "group": "F", "length_ang": 1.584, "bond_order": 0.66, "charge": -0.57, "hydrogen_bonds_accepted": 0, "angle_from_the_leaving_atom": 113}, {"atoms": "Si6–F8", "group": "F", "length_ang": 1.584, "bond_order": 0.66, "charge": -0.57, "hydrogen_bonds_accepted": 0, "angle_from_the_leaving_atom": 114}, {"atoms": "Si6–F9", "group": "F", "length_ang": 1.591, "bond_order": 0.65, "charge": -0.57, "hydrogen_bonds_accepted": 0, "angle_from_the_leaving_atom": 110}]}, {"point": "saddle 1", "what": "Between the two ends of its descents, Si6–F11 forms.", "unstable_mode_per_cm": "93i", "that_mode_mostly_changes": ["Si6–F11"], "free_energy_at_25_C_kJ_per_mol": {"ωB97M-V": 4.8, "PBE0-D3(BJ)": 9.3, "r²SCAN-D4": -1.8, "LC-ωPBE-D3(BJ)": 14.9, "CCSD(T)": 10.8, "ωB97M-V in C-PCM": 5.2}, "energy_without_thermal_terms_by_ωB97M-V_kJ_per_mol": -61.2, "centre": "Si6", "centre's_charge": 2.1, "centre's_neighbours": [{"atoms": "Si6–O5", "group": "O(Si), which leaves", "length_ang": 1.587, "bond_order": 0.77, "charge": -1.02, "hydrogen_bonds_accepted": 0}, {"atoms": "Si6–F7", "group": "F", "length_ang": 1.617, "bond_order": 0.61, "charge": -0.6, "hydrogen_bonds_accepted": 0, "angle_from_the_leaving_atom": 103}, {"atoms": "Si6–F8", "group": "F", "length_ang": 1.592, "bond_order": 0.65, "charge": -0.57, "hydrogen_bonds_accepted": 0, "angle_from_the_leaving_atom": 118}, {"atoms": "Si6–F9", "group": "F", "length_ang": 1.593, "bond_order": 0.65, "charge": -0.57, "hydrogen_bonds_accepted": 0, "angle_from_the_leaving_atom": 118}, {"atoms": "Si6–F11", "group": "F", "length_ang": 2.336, "bond_order": 0.17, "charge": -0.6, "hydrogen_bonds_accepted": 2, "angle_from_the_leaving_atom": 83}]}, {"point": "intermediate 1", "what": "an adduct", "molecules": "Si₂H₃O₄F₄⁻ + HF + H₂O", "free_energy_at_25_C_kJ_per_mol": {"ωB97M-V": -31.3, "PBE0-D3(BJ)": -25.7, "r²SCAN-D4": -33.9, "LC-ωPBE-D3(BJ)": -23.4, "CCSD(T)": -26.6, "ωB97M-V in C-PCM": -27.8}, "energy_without_thermal_terms_by_ωB97M-V_kJ_per_mol": -99.6, "centre": "Si6", "centre's_charge": 2.06, "centre's_neighbours": [{"atoms": "Si6–O5", "group": "O(Si), which leaves", "length_ang": 1.646, "bond_order": 0.68, "charge": -1.03, "hydrogen_bonds_accepted": 0}, {"atoms": "Si6–F7", "group": "F", "length_ang": 1.632, "bond_order": 0.6, "charge": -0.6, "hydrogen_bonds_accepted": 0, "angle_from_the_leaving_atom": 120}, {"atoms": "Si6–F8", "group": "F", "length_ang": 1.63, "bond_order": 0.6, "charge": -0.6, "hydrogen_bonds_accepted": 0, "angle_from_the_leaving_atom": 121}, {"atoms": "Si6–F9", "group": "F", "length_ang": 1.714, "bond_order": 0.49, "charge": -0.61, "hydrogen_bonds_accepted": 1, "angle_from_the_leaving_atom": 90}, {"atoms": "Si6–F10", "group": "F", "length_ang": 1.701, "bond_order": 0.51, "charge": -0.63, "hydrogen_bonds_accepted": 1, "angle_from_the_leaving_atom": 93}]}, {"point": "saddle 2", "what": "Between the two ends of its descents, Si6–F11 forms and H16 moves from F11 to O12.", "unstable_mode_per_cm": "40i", "that_mode_mostly_changes": ["Si6–F11"], "free_energy_at_25_C_kJ_per_mol": {"ωB97M-V": -3.6, "PBE0-D3(BJ)": 7.0, "r²SCAN-D4": -4.5, "LC-ωPBE-D3(BJ)": 7.4, "CCSD(T)": 2.7, "ωB97M-V in C-PCM": -0.4}, "energy_without_thermal_terms_by_ωB97M-V_kJ_per_mol": -74.3, "centre": "Si6", "centre's_charge": 2.04, "centre's_neighbours": [{"atoms": "Si6–O5", "group": "O(Si), which leaves", "length_ang": 1.687, "bond_order": 0.63, "charge": -1.03, "hydrogen_bonds_accepted": 0}, {"atoms": "Si6–F7", "group": "F", "length_ang": 1.658, "bond_order": 0.57, "charge": -0.62, "hydrogen_bonds_accepted": 0, "angle_from_the_leaving_atom": 153}, {"atoms": "Si6–F8", "group": "F", "length_ang": 1.635, "bond_order": 0.58, "charge": -0.61, "hydrogen_bonds_accepted": 0, "angle_from_the_leaving_atom": 105}, {"atoms": "Si6–F9", "group": "F", "length_ang": 1.697, "bond_order": 0.52, "charge": -0.62, "hydrogen_bonds_accepted": 1, "angle_from_the_leaving_atom": 90}, {"atoms": "Si6–F10", "group": "F", "length_ang": 1.671, "bond_order": 0.54, "charge": -0.64, "hydrogen_bonds_accepted": 0, "angle_from_the_leaving_atom": 89}, {"atoms": "Si6–F11", "group": "FH", "length_ang": 2.691, "bond_order": 0.08, "charge": -0.55, "hydrogen_bonds_accepted": 0, "angle_from_the_leaving_atom": 80}], "other_changing_bonds": [{"atoms": "F11–H16", "length_ang": 1.005, "bond_order": 0.57}, {"atoms": "O12–H16", "length_ang": 1.435, "bond_order": 0.24}]}, {"point": "intermediate 2", "what": "an adduct", "molecules": "Si₂H₃O₄F₅²⁻ + H₃O⁺", "free_energy_at_25_C_kJ_per_mol": {"ωB97M-V": -14.3, "PBE0-D3(BJ)": -0.4, "r²SCAN-D4": -16.8, "LC-ωPBE-D3(BJ)": -4.2, "CCSD(T)": -0.7, "ωB97M-V in C-PCM": 0.8}, "energy_without_thermal_terms_by_ωB97M-V_kJ_per_mol": -93.6, "centre": "Si6", "centre's_charge": 1.99, "centre's_neighbours": [{"atoms": "Si6–O5", "group": "O(Si), which leaves", "length_ang": 1.753, "bond_order": 0.54, "charge": -1.04, "hydrogen_bonds_accepted": 0}, {"atoms": "Si6–F7", "group": "F", "length_ang": 1.694, "bond_order": 0.51, "charge": -0.66, "hydrogen_bonds_accepted": 0, "angle_from_the_leaving_atom": 90}, {"atoms": "Si6–F8", "group": "F", "length_ang": 1.727, "bond_order": 0.47, "charge": -0.64, "hydrogen_bonds_accepted": 1, "angle_from_the_leaving_atom": 91}, {"atoms": "Si6–F9", "group": "F", "length_ang": 1.695, "bond_order": 0.51, "charge": -0.65, "hydrogen_bonds_accepted": 0, "angle_from_the_leaving_atom": 93}, {"atoms": "Si6–F10", "group": "F", "length_ang": 1.701, "bond_order": 0.51, "charge": -0.65, "hydrogen_bonds_accepted": 0, "angle_from_the_leaving_atom": 176}, {"atoms": "Si6–F11", "group": "F", "length_ang": 1.788, "bond_order": 0.42, "charge": -0.58, "hydrogen_bonds_accepted": 1, "angle_from_the_leaving_atom": 89}]}, {"point": "saddle 3", "what": "Between the two ends of its descents, H16 moves from O12 to O5.", "unstable_mode_per_cm": "182i", "that_mode_mostly_changes": ["O5–H16"], "free_energy_at_25_C_kJ_per_mol": {"ωB97M-V": 1.1, "PBE0-D3(BJ)": 18.4, "r²SCAN-D4": 0.1, "LC-ωPBE-D3(BJ)": 12.7, "CCSD(T)": 14.7, "ωB97M-V in C-PCM": 17.6}, "energy_without_thermal_terms_by_ωB97M-V_kJ_per_mol": -77.6, "centre": "Si6", "centre's_charge": 1.99, "centre's_neighbours": [{"atoms": "Si6–O5", "group": "O(Si), which leaves", "length_ang": 1.761, "bond_order": 0.53, "charge": -1.04, "hydrogen_bonds_accepted": 0}, {"atoms": "Si6–F7", "group": "F", "length_ang": 1.694, "bond_order": 0.51, "charge": -0.65, "hydrogen_bonds_accepted": 0, "angle_from_the_leaving_atom": 93}, {"atoms": "Si6–F8", "group": "F", "length_ang": 1.692, "bond_order": 0.51, "charge": -0.65, "hydrogen_bonds_accepted": 0, "angle_from_the_leaving_atom": 90}, {"atoms": "Si6–F9", "group": "F", "length_ang": 1.8, "bond_order": 0.41, "charge": -0.57, "hydrogen_bonds_accepted": 1, "angle_from_the_leaving_atom": 88}, {"atoms": "Si6–F10", "group": "F", "length_ang": 1.724, "bond_order": 0.48, "charge": -0.64, "hydrogen_bonds_accepted": 1, "angle_from_the_leaving_atom": 90}, {"atoms": "Si6–F11", "group": "F", "length_ang": 1.694, "bond_order": 0.52, "charge": -0.65, "hydrogen_bonds_accepted": 0, "angle_from_the_leaving_atom": 176}], "other_changing_bonds": [{"atoms": "O5–H16", "length_ang": 2.002, "bond_order": 0.04}]}, {"point": "intermediate 3", "what": "an adduct", "molecules": "Si₂H₄O₄F₅⁻ + H₂O", "free_energy_at_25_C_kJ_per_mol": {"ωB97M-V": -47.7, "PBE0-D3(BJ)": -30.7, "r²SCAN-D4": -47.2, "LC-ωPBE-D3(BJ)": -36.1, "CCSD(T)": -38.3, "ωB97M-V in C-PCM": -41.5}, "energy_without_thermal_terms_by_ωB97M-V_kJ_per_mol": -119.4, "centre": "Si6", "centre's_charge": 2.02, "centre's_neighbours": [{"atoms": "Si6–O5", "group": "OH(Si), which leaves", "length_ang": 1.952, "bond_order": 0.35, "charge": -0.85, "hydrogen_bonds_accepted": 0}, {"atoms": "Si6–F7", "group": "F", "length_ang": 1.668, "bond_order": 0.55, "charge": -0.64, "hydrogen_bonds_accepted": 0, "angle_from_the_leaving_atom": 179}, {"atoms": "Si6–F8", "group": "F", "length_ang": 1.709, "bond_order": 0.49, "charge": -0.62, "hydrogen_bonds_accepted": 1, "angle_from_the_leaving_atom": 86}, {"atoms": "Si6–F9", "group": "F", "length_ang": 1.699, "bond_order": 0.5, "charge": -0.63, "hydrogen_bonds_accepted": 0, "angle_from_the_leaving_atom": 85}, {"atoms": "Si6–F10", "group": "F", "length_ang": 1.678, "bond_order": 0.53, "charge": -0.64, "hydrogen_bonds_accepted": 0, "angle_from_the_leaving_atom": 87}, {"atoms": "Si6–F11", "group": "F", "length_ang": 1.681, "bond_order": 0.53, "charge": -0.65, "hydrogen_bonds_accepted": 0, "angle_from_the_leaving_atom": 87}], "imaginary_modes_counted_as_real_per_cm": ["25i"]}, {"point": "saddle 4", "what": "Between the two ends of its descents, Si6–O5 breaks.", "unstable_mode_per_cm": "46i", "that_mode_mostly_changes": ["O5–Si6"], "free_energy_at_25_C_kJ_per_mol": {"ωB97M-V": -32.0, "PBE0-D3(BJ)": -18.6, "r²SCAN-D4": -32.7, "LC-ωPBE-D3(BJ)": -17.0, "CCSD(T)": -28.7, "ωB97M-V in C-PCM": -25.9}, "energy_without_thermal_terms_by_ωB97M-V_kJ_per_mol": -105.1, "centre": "Si6", "centre's_charge": 2.08, "centre's_neighbours": [{"atoms": "Si6–O5", "group": "OH(Si), which leaves", "length_ang": 3.046, "bond_order": 0.04, "charge": -0.93, "hydrogen_bonds_accepted": 0}, {"atoms": "Si6–F7", "group": "F", "length_ang": 1.65, "bond_order": 0.57, "charge": -0.6, "hydrogen_bonds_accepted": 0, "angle_from_the_leaving_atom": 71}, {"atoms": "Si6–F8", "group": "F", "length_ang": 1.638, "bond_order": 0.59, "charge": -0.61, "hydrogen_bonds_accepted": 0, "angle_from_the_leaving_atom": 74}, {"atoms": "Si6–F9", "group": "F", "length_ang": 1.68, "bond_order": 0.54, "charge": -0.61, "hydrogen_bonds_accepted": 1, "angle_from_the_leaving_atom": 86}, {"atoms": "Si6–F10", "group": "F", "length_ang": 1.616, "bond_order": 0.61, "charge": -0.6, "hydrogen_bonds_accepted": 0, "angle_from_the_leaving_atom": 177}, {"atoms": "Si6–F11", "group": "F", "length_ang": 1.684, "bond_order": 0.53, "charge": -0.61, "hydrogen_bonds_accepted": 1, "angle_from_the_leaving_atom": 81}]}, {"point": "the products' complex", "molecules": "SiH₂OF₅⁻ + SiH₄O₄", "free_energy_at_25_C_kJ_per_mol": {"ωB97M-V": -52.2, "PBE0-D3(BJ)": -36.3, "r²SCAN-D4": -52.2, "LC-ωPBE-D3(BJ)": -39.0, "CCSD(T)": -45.3, "ωB97M-V in C-PCM": -45.2}, "energy_without_thermal_terms_by_ωB97M-V_kJ_per_mol": -133.6, "centre": "Si6", "centre's_charge": 2.02, "centre's_neighbours": [{"atoms": "Si6–O5", "group": "OH(Si), which leaves", "length_ang": 5.87, "bond_order": 0, "charge": -0.91, "hydrogen_bonds_accepted": 0}, {"atoms": "Si6–F7", "group": "F", "length_ang": 1.719, "bond_order": 0.48, "charge": -0.61, "hydrogen_bonds_accepted": 1}, {"atoms": "Si6–F8", "group": "F", "length_ang": 1.668, "bond_order": 0.55, "charge": -0.64, "hydrogen_bonds_accepted": 0}, {"atoms": "Si6–F9", "group": "F", "length_ang": 1.678, "bond_order": 0.53, "charge": -0.65, "hydrogen_bonds_accepted": 0}, {"atoms": "Si6–F10", "group": "F", "length_ang": 1.678, "bond_order": 0.53, "charge": -0.64, "hydrogen_bonds_accepted": 0}, {"atoms": "Si6–F11", "group": "F", "length_ang": 1.697, "bond_order": 0.5, "charge": -0.62, "hydrogen_bonds_accepted": 1}, {"atoms": "Si6–O12", "group": "OH₂", "length_ang": 1.93, "bond_order": 0.37, "charge": -0.69, "hydrogen_bonds_accepted": 0}]}], "barrier": {"at_25_C_kJ_per_mol": {"ωB97M-V": 32.4, "PBE0-D3(BJ)": 44.1, "r²SCAN-D4": 34.0, "LC-ωPBE-D3(BJ)": 36.1, "CCSD(T)": 41.3, "ωB97M-V in C-PCM": 45.4}, "range_over_the_methods_kJ_per_mol": 13.0, "that_range_as_percent_of_ωB97M-V's_barrier": 40, "by_ωB97M-V_it_runs": "from intermediate 1 to saddle 3", "its_parts_by_ωB97M-V_kJ_per_mol": {"energy_in_a_vacuum": 148.5, "the_continuum": -126.5, "zero_point_energy": 3.8, "thermal_enthalpy": -3.7, "minus_T_times_entropy": 10.3}, "the_same_rise_by_the_structures'_B3LYP-D4_kJ_per_mol": 39.7}, "rates": [{"celsius": 25, "barrier_by_ωB97M-V_kJ_per_mol": 32.4, "log10_of_the_rate_per_second_with_1_mol_per_L_of_etchant": {"ωB97M-V": 7.1, "PBE0-D3(BJ)": 5.1, "r²SCAN-D4": 6.8, "LC-ωPBE-D3(BJ)": 6.5, "CCSD(T)": 5.5, "ωB97M-V in C-PCM": 4.8}}, {"celsius": 80, "barrier_by_ωB97M-V_kJ_per_mol": 33.7, "log10_of_the_rate_per_second_with_1_mol_per_L_of_etchant": {"ωB97M-V": 7.9, "PBE0-D3(BJ)": 6.2, "r²SCAN-D4": 7.6, "LC-ωPBE-D3(BJ)": 7.3, "CCSD(T)": 6.6, "ωB97M-V in C-PCM": 6.0}}], "other_minima": [{"point": "intermediate 4", "what": "an adduct", "molecules": "Si₂H₅O₅F₄⁻ + HF", "free_energy_at_25_C_kJ_per_mol": {"ωB97M-V": -17.4, "PBE0-D3(BJ)": -2.3, "r²SCAN-D4": -15.8, "LC-ωPBE-D3(BJ)": -7.5, "CCSD(T)": -8.8, "ωB97M-V in C-PCM": -15.6}, "energy_without_thermal_terms_by_ωB97M-V_kJ_per_mol": -95.4, "centre": "Si6", "centre's_charge": 1.99, "centre's_neighbours": [{"atoms": "Si6–O5", "group": "O(Si), which leaves", "length_ang": 1.776, "bond_order": 0.51, "charge": -0.99, "hydrogen_bonds_accepted": 1}, {"atoms": "Si6–F7", "group": "F", "length_ang": 1.668, "bond_order": 0.54, "charge": -0.63, "hydrogen_bonds_accepted": 0, "angle_from_the_leaving_atom": 94}, {"atoms": "Si6–F8", "group": "F", "length_ang": 1.703, "bond_order": 0.5, "charge": -0.63, "hydrogen_bonds_accepted": 0, "angle_from_the_leaving_atom": 89}, {"atoms": "Si6–F9", "group": "F", "length_ang": 1.682, "bond_order": 0.53, "charge": -0.64, "hydrogen_bonds_accepted": 0, "angle_from_the_leaving_atom": 171}, {"atoms": "Si6–F10", "group": "F", "length_ang": 1.675, "bond_order": 0.53, "charge": -0.64, "hydrogen_bonds_accepted": 0, "angle_from_the_leaving_atom": 89}, {"atoms": "Si6–O12", "group": "OH₂", "length_ang": 1.973, "bond_order": 0.34, "charge": -0.69, "hydrogen_bonds_accepted": 0, "angle_from_the_leaving_atom": 86}]}], "net_reaction": {"about": "That bond's reaction with the neutral reagent, between separate molecules in the continuum with no explicit water, each at 1 mol/L but for water, which is pure. Against eight measured equilibria, ωB97M-V's net reactions are 28 kJ/mol (109%) too favourable for the four in which HF replaces a borate's OH, and 6 (47%) off on average for the rest. Against the NBS tables (Wagman et al., J. Phys. Chem. Ref. Data 11, Suppl. 2, 1982), ωB97M-V in SMD hydrates a lone HF 14 kJ/mol (43%) too weakly, and a water 4 kJ/mol (16%) too strongly, which by itself makes the side with HF too high.", "smiles": "F + O[Si](O)(O)O[Si](F)(F)F >> F[Si](F)(F)F + O[Si](O)(O)O", "free_energy_at_25_C_kJ_per_mol": {"ωB97M-V": -12.5, "PBE0-D3(BJ)": -11.0, "r²SCAN-D4": -15.7, "LC-ωPBE-D3(BJ)": -8.5, "CCSD(T)": -12.9, "ωB97M-V in C-PCM": -8.7}, "energy_without_thermal_terms_by_ωB97M-V_kJ_per_mol": -4.9}, "other_saddles_or_held_points": {"about": "These are the structures' own B3LYP-D4 energies, with no thermal terms, above the reactants' complex. None is on the paths above.", "list": [{"between": ["intermediate 4", "intermediate 1"], "is_a_saddle": true, "energy_kJ_per_mol": -3.8, "changing_bonds_ang": ["Si–O 2.74"]}, {"between": ["the products' complex", "an adduct"], "is_a_saddle": true, "energy_kJ_per_mol": 2.6, "changing_bonds_ang": ["O–Si 2.78", "F–H 1.02", "O–H 1.38"]}, {"between": ["intermediate 4", "an adduct"], "is_a_saddle": true, "energy_kJ_per_mol": 8.3, "changing_bonds_ang": ["F–H 1.60", "F–H 1.17", "O–H 1.18"]}]}, "starts_in_the_search": 10821, "series": ["Si–OSi(OH)₃, with OH or F on the centre, in which what changes is the number of F groups on the centre", "SiF–OSi(OH)₃, with F or OSi(OH)₃ on the centre, in which what changes is the number of OSi(OH)₃ groups on the centre", "SiF₃ bound to another Si through O, in which what changes is the group that leaves", "SiF₃ bound to a glass's dopant through O, in which what changes is the group that leaves", "MF₃–OM(OH)₃, in which what changes is the element M", "MF₃–OSi(OH)₃, in which what changes is the element M", "SiF₃–OSi(OH)₃ with each etchant"], "structures_ang": {"the separate cluster": ["O -0.281 1.280 1.276", "Si -0.908 -0.029 0.536", "O -2.305 0.234 -0.246", "O -1.263 -1.268 1.523", "O 0.275 -0.456 -0.522", "Si 1.671 -0.263 -1.237", "F 1.926 1.240 -1.670", "F 1.758 -1.148 -2.545", "F 2.882 -0.685 -0.307", "H -0.795 1.749 1.951", "H -2.367 0.950 -0.896", "H -0.592 -1.604 2.136"], "the reactants' complex": ["O 2.656 1.744 -0.178", "Si 1.314 0.878 -0.499", "O 0.473 1.785 -1.544", "O 1.739 -0.598 -1.019", "O 0.408 0.694 0.866", "Si -0.504 0.269 2.071", "F -1.918 0.985 2.066", "F -0.739 -1.293 2.187", "F 0.173 0.690 3.448", "F -2.029 1.136 -1.704", "F -2.159 -0.731 -0.395", "O -0.191 -2.428 -0.951", "H 3.396 1.312 0.274", "H -0.497 1.585 -1.653", "H 1.052 -1.326 -1.001", "H -2.112 0.188 -1.043", "H -0.973 -1.863 -0.729", "H -0.089 -3.027 -0.195"], "saddle 1": ["O 0.982 -3.013 -0.257", "Si 0.530 -1.523 0.226", "O -0.668 -1.812 1.288", "O 1.821 -0.746 0.829", "O -0.058 -0.665 -1.044", "Si -0.798 0.440 -1.910", "F -0.774 -0.189 -3.399", "F -0.032 1.806 -2.200", "F -2.372 0.605 -1.727", "F -2.124 0.409 1.759", "F -0.942 1.556 0.137", "O 1.553 1.914 0.975", "H 1.795 -3.110 -0.775", "H -1.252 -1.065 1.551", "H 1.785 0.247 0.924", "H -1.616 0.965 1.032", "H 1.569 2.255 1.882", "H 0.602 1.925 0.709"], "intermediate 1": ["O 1.584 2.299 -1.057", "Si 0.256 1.622 -0.379", "O 0.266 1.896 1.226", "O -1.071 2.358 -0.989", "O 0.201 0.023 -0.679", "Si 1.178 -1.297 -0.796", "F 1.839 -1.955 0.543", "F 1.456 -2.000 -2.240", "F -0.172 -2.333 -0.594", "F 2.579 -0.353 -1.000", "F -1.203 0.112 2.637", "O -2.020 -1.689 1.252", "H 2.341 1.693 -1.138", "H -0.270 1.294 1.788", "H -1.224 2.316 -1.945", "H -1.549 -0.644 2.039", "H -2.824 -1.417 0.780", "H -1.367 -1.925 0.552"], "saddle 2": ["O -2.030 0.148 0.320", "Si -0.745 -0.318 1.239", "O -1.251 -1.655 2.037", "O -0.336 0.805 2.362", "O 0.454 -0.595 0.204", "Si 2.032 -0.103 -0.138", "F 3.175 0.675 -1.053", "F 2.928 -0.694 1.095", "F 1.711 1.404 0.573", "F 2.187 -1.412 -1.166", "F 0.731 0.950 -2.245", "O -1.655 0.448 -2.334", "H -2.890 0.305 0.738", "H -0.705 -1.995 2.762", "H 0.375 1.404 2.070", "H -0.247 0.725 -2.293", "H -1.825 -0.395 -2.783", "H -1.907 0.303 -1.387"], "intermediate 2": ["O 0.050 -2.018 -0.463", "Si 0.530 -1.095 0.843", "O -0.581 -1.165 2.050", "O 1.893 -1.834 1.371", "O 0.729 0.372 0.259", "Si -0.112 1.910 0.281", "F 1.235 2.659 -0.423", "F -1.529 1.147 0.907", "F 0.423 2.266 1.849", "F -0.970 3.376 0.209", "F -0.733 1.568 -1.361", "O -0.685 -0.637 -2.454", "H -0.213 -2.945 -0.349", "H -1.230 -0.439 1.969", "H 2.282 -1.537 2.207", "H -0.388 -1.285 -1.706", "H -0.008 -0.652 -3.156", "H -0.691 0.309 -2.031"], "saddle 3": ["O -1.664 0.828 1.621", "Si -0.046 0.638 1.399", "O 0.539 0.138 2.851", "O 0.710 2.044 0.999", "O 0.041 -0.422 0.195", "Si 1.232 -0.741 -1.061", "F 2.528 -0.557 0.014", "F 1.121 -2.403 -0.762", "F -0.128 -0.909 -2.229", "F 1.277 0.937 -1.451", "F 2.281 -1.039 -2.358", "O -2.283 -0.736 -1.149", "H -1.992 1.356 2.364", "H 1.502 0.115 2.964", "H 1.006 2.035 0.067", "H -1.905 -0.490 -0.269", "H -1.407 -0.815 -1.730", "H -2.813 0.022 -1.466"], "intermediate 3": ["O -0.996 1.398 1.970", "Si -0.963 -0.084 1.295", "O -2.538 -0.405 1.046", "O -0.247 -1.219 2.215", "O -0.138 -0.077 -0.156", "Si 1.799 0.058 -0.352", "F 3.458 0.169 -0.480", "F 1.884 -1.394 0.546", "F 1.747 0.905 1.120", "F 1.620 -0.831 -1.764", "F 1.526 1.488 -1.193", "O -1.501 0.373 -2.279", "H -0.132 1.831 2.060", "H -2.803 -1.303 0.797", "H 0.617 -1.522 1.866", "H -1.022 0.958 -2.888", "H -1.649 -0.444 -2.783", "H -0.663 0.099 -1.019"], "saddle 4": ["O 3.102 -0.456 1.208", "Si 1.619 0.147 0.868", "O 1.785 1.742 0.537", "O 0.802 -0.170 2.254", "O 0.889 -0.516 -0.430", "Si -1.667 1.080 -0.872", "F -1.439 0.885 0.751", "F -1.080 0.723 -2.358", "F -2.453 -0.404 -0.875", "F -2.991 1.987 -1.064", "F -0.578 2.363 -0.800", "O -0.796 -2.600 -0.254", "H 3.810 -0.334 0.559", "H 1.041 2.153 0.056", "H -0.142 0.052 2.233", "H 0.380 -1.364 -0.343", "H -1.555 -2.037 -0.499", "H -0.725 -3.251 -0.970"], "the products' complex": ["O 1.101 1.097 1.414", "Si 0.035 1.963 0.547", "O 0.260 1.484 -1.026", "O -1.526 1.781 0.992", "O 0.299 3.557 0.759", "Si -0.300 -2.230 -0.020", "F 0.952 -1.518 0.920", "F -0.823 -3.142 1.276", "F -1.491 -2.822 -1.044", "F 0.791 -3.381 -0.569", "F -1.285 -0.903 0.366", "O 0.319 -1.145 -1.491", "H 1.098 0.119 1.297", "H -0.281 1.901 -1.715", "H -1.841 0.863 0.901", "H 1.176 3.923 0.572", "H 1.200 -1.391 -1.820", "H 0.316 -0.155 -1.358"], "intermediate 4": ["O 0.297 1.865 0.755", "Si 0.251 0.346 1.405", "O -1.084 0.090 2.310", "O 1.459 0.092 2.470", "O 0.390 -0.615 0.099", "Si -0.673 -0.765 -1.316", "F -1.167 -2.310 -0.928", "F -1.929 -0.046 -0.418", "F -1.618 -0.664 -2.704", "F 0.633 -1.295 -2.220", "F 2.261 -2.249 0.215", "O -0.109 1.070 -1.771", "H 0.020 2.638 1.269", "H -1.906 0.007 1.800", "H 2.373 0.278 2.207", "H 1.519 -1.607 0.134", "H 0.025 1.632 -0.966", "H -0.743 1.534 -2.342"]}, "run_times": ["search by a learned potential (OrbMol-v2) plus a model of solvation, 2 runs (12 to 18 atoms): 83 to 1,281 s each on 16 vCPUs (AMD EPYC, Intel Xeon).", "convergence of saddles, with the descents to their ends, by B3LYP-D4 in C-PCM water, in PySCF, 8 runs (18 atoms): 340 to 1,049 s each on 8 vCPUs (AMD EPYC, Intel Xeon).", "relaxation of the lowest candidates by B3LYP-D4 in C-PCM water, in PySCF, 7 runs (18 atoms): 91 to 376 s each on 8 vCPUs (AMD EPYC, Intel Xeon).", "vibrations by B3LYP-D4 in C-PCM water, in PySCF, 11 runs (12 to 18 atoms): 113 to 510 s each on 16 vCPUs (AMD EPYC, Intel Xeon).", "def2-TZVPD single points in PySCF, in four functionals in SMD water, and in ωB97M-V also in C-PCM and a vacuum, 17 runs (2 to 18 atoms): 11 to 1,119 s each on 4 vCPUs (AMD EPYC, Intel Xeon).", "relaxation of the lowest candidates by B3LYP-D4 in C-PCM water, in PySCF, 5 runs (2 to 12 atoms): 12 to 435 s each on 4 vCPUs (AMD EPYC, Intel Xeon).", "search by a learned potential (OrbMol-v2) plus a model of solvation, 4 runs (2 to 9 atoms): 11 to 308 s each on 4 vCPUs (AMD EPYC, Intel Xeon).", "vibrations by B3LYP-D4 in C-PCM water, in PySCF, 4 runs (2 to 9 atoms): 7 to 62 s each on 4 vCPUs (AMD EPYC)."]}